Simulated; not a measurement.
{"formula": "GaS", "space_group": "P6_3/mmc", "property": "point defect", "of": {"defect": "S vacancy"}, "method": {"name": "r²SCAN+rVV10 supercell at one k-point, searched from several starting structures in PBEsol, corrected for its size, and set against HSE06's band edges", "program": "VASP 6.6.1, with our DFT code for the band edges and the permittivity, and pydefect 0.10.1 for the correction", "known_error": "Seven anion vacancies' levels were 0.6 eV from measured ones on average; formation energies were 0.5 eV off for Schottky and Frenkel pairs, nearly all in halides, and a like calculation of neutral oxygen vacancies was 0.8 eV off."}, "notes": ["Charges from +2 to −2 were calculated, in a supercell of 56 atoms whose images lie 9.5 Å apart. There, at one mean-value k-point, away from Γ, VASP relaxed 15 defect structures with PBEsol, and then, with r²SCAN+rVV10, the best at each charge that the defect held. A relaxation stops, often at its first step in the second functional, once it is predicted to gain under 4 meV more in the first or 8 meV in the second, and that gain is counted. One that runs out of steps may have up to 50 meV left. The size correction (after Kumagai and Oba) uses a static permittivity of 5.3 to 9.4 by axis.", "The remaining notes are on the crystal's structure and ground state.", "The gap in r²SCAN+rVV10 is typically 20 to 30% too narrow, by our tests."], "caution": "Some of these results are doubtful; see the notes after them.", "values": {"host_band_gap_eV": 2.33, "stable_charges": [0, -1, -2], "transition_levels": [{"charges": "0/-1", "above_valence_band_eV": 1.69, "below_conduction_band_eV": 0.64}, {"charges": "-1/-2", "above_valence_band_eV": 2.15, "below_conduction_band_eV": 0.18}], "formation_energy_with_fermi_level_at_valence_band_top_eV": {"+2": 2.3, "0": 1.6, "-1": 3.29, "-2": 5.44}, "formation_energy_with_fermi_level_in_mid_gap_eV": 1.6, "growth_for_these_energies": {"favours_the_defect": "most", "chemical_potentials_from_elements_at_0_K_eV": {"S": -1.55}, "in_equilibrium_with": ["elemental Ga"]}, "opposite_growth": {"chemical_potentials_from_elements_at_0_K_eV": {"S": -0.98}, "in_equilibrium_with": ["solid Ga₂S₃ from the Materials Project"], "adds_to_formation_energy_eV": 0.57}, "unpaired_electrons": {"0": 0, "-1": 1, "-2": 0}, "capture_of_a_carrier": {"charge_before": -1, "captures": "hole", "zero_phonon_line_eV": 1.69, "relaxation_energy_eV": 0.43, "mean_phonon_energy_meV": 24, "huang_rhys_factor": 18.4, "classical_barrier_to_nonradiative_capture_eV": 0.91, "emission_peak_if_radiative_eV": 1.26, "emission_width_at_300_K_eV": 0.36}}, "structure": {"cell": {"a": 3.579, "c": 15.566}, "sites": [["Ga", "4f", "1/3", "2/3", 0.1717], ["S", "4f", "1/3", "2/3", 0.6029]], "relaxed_in": "r²SCAN+rVV10", "starting_structure": "a measured one from the Crystallography Open Database"}, "ground_state": {"method": "r²SCAN+rVV10", "program": "our DFT code", "energy_above_hull_meV_per_atom": 0, "magnetic_order": "none"}, "notes_on_the_results": {"notes": ["Aligned by the mean electrostatic potential, HSE06's valence-band top lies 0.29 eV below r²SCAN+rVV10's, and its conduction-band bottom 0.17 eV above r²SCAN+rVV10's, whose gap is 1.87 eV with the supercell's settings. Unless it is said below, a deep level stays put while those edges move, so its depth changes by that edge's shift.", "No positive state was found to be stable in the gap (though the crossing (+1/0) lies only 0.27 eV inside the valence band).", "At a charge of 0, its 3 nearest Ga (at first 2.33 Å away) move about 0.25 Å inwards. At a charge of −1, with one unpaired electron and 49% of the atoms' spin on three Ga, its 3 nearest Ga (at first 2.33 Å away) move by 0.2 to 0.5 Å inwards. At a charge of −2, its 3 nearest Ga (at first 2.33 Å away) move by 0.2 to 0.7 Å inwards.", "At a charge of +2 it or the atoms near it can rearrange, but the best such structure that was found misses being stable by 0.70 eV where it comes nearest: its 3 nearest Ga (at first 2.33 Å away) move about 0.2 Å outwards.", "At a charge of −1 the defect can capture a hole from the valence-band top, which frees 1.69 eV. The atoms then move, by 4.2 amu^½ Å in mass-weighted distance, and give 0.43 eV to phonons, so the emission peaks at 1.26 eV. Of that relaxation, 0.10 eV is the correction for the cell's size, mostly for the ions' polarisation beyond it. The motion and its forces are only those within the cell. By the forces that set off that motion, the phonons' mean energy is 24 meV, and so the Huang–Rhys factor is 18. That makes the band 0.24 eV wide at half its height in the cold, and 0.36 eV at 300 K. The two states' parabolas cross 0.91 eV up, which is the classical barrier to capture without light. Any error in HSE06's gap passes into these energies. Stiff modes rule the phonons' mean energy, so the Huang–Rhys factor is a lower bound. In our tests in GaN, this method's emission peaks were 0.15 to 0.9 eV too low.", "That near the conduction-band bottom, and at so high a charge, (−1/−2) may not lie in the gap at all, given the error of the correction for the cell's size.", "These numbers aren't settled, and are only for information. With the Fermi level at the valence-band top, the formation energy came out at 1.87 eV at a charge of +1."]}, "run_times": {"this_property": ["Our DFT code, r²SCAN single point, 2 runs (8 atoms): 5 s (98 k-points) and 7 s (363 k-points) on 4 vCPUs (AMD EPYC).", "Our DFT code, r²SCAN single point with band energies, 3 runs (8 atoms): from 6 s (98 k-points, bands at 8 k-points) to 8 s (98 k-points, bands at 53 k-points) on 4 vCPUs (AMD EPYC), summing to 21 s.", "Our DFT code, HSE06 single point with band energies (8 atoms, 98 k-points, bands at 2 k-points): 27 s on 16 vCPUs (AMD EPYC).", "Our DFT code, r²SCAN DFPT Γ-point phonons, permittivity and Born charges with their ground state (8 atoms, 128 k-points, further k-points of its own for the field's response): 23 s on 16 vCPUs (AMD EPYC).", "pydefect, finite-size charge corrections, 17 runs: 2 to 3 s each on 4 vCPUs (AMD EPYC), summing to 50 s.", "Its runs, timed or not, include those on the perfect crystal, and any on an element, but not those behind its hull of competing phases."]}}